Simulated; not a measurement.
{"formula": "EuLuAgTe3", "space_group": "Cmcm", "property": "magnetocrystalline anisotropy and orbital moments", "method": {"name": "r²SCAN with spin–orbit coupling, by second variation with a local stand-in for r²SCAN's exchange–correlation kernel in the spins' response, and then self-consistently", "program": "dft", "known_error": "On insulators of Gd and Eu in our tests, the results that passed our checks missed the measured anisotropy by up to 0.4 meV for each such atom."}, "notes": ["These values belong to the calculated collinear order, which may well not be the real one, and another order would have others.", "The finest k-mesh has 384 points, with 191 empty bands and a smearing of 0.05 eV.", "The remaining notes are on the crystal's structure and ground state.", "r²SCAN can make the volume of a compound of divalent Eu 5% too small.", "r²SCAN puts europium's filled 4f states too high, so the real gap may be much wider than r²SCAN's.", "The ground state's two gaps alone don't show whether spin–orbit coupling has inverted the bands.", "With spin–orbit coupling a gap in r²SCAN+rVV10 is usually too narrow, unless the bands are inverted, so it needn't be nearer the real one than the gap without.", "r²SCAN+rVV10 can choose the wrong magnetic order, or give one to a crystal that really has none."], "caution": "Some of these results are doubtful; see the notes after them.", "values": {}, "structure": {"cell": {"a": 4.337, "b": 14.429, "c": 11.165}, "sites": [["Ag", "4c", 0, 0.471, 0.25], ["Eu", "4c", 0, 0.7623, 0.25], ["Lu", "4a", 0, 0, 0], ["Te", "4c", 0, 0.0914, 0.25], ["Te", "8f", 0, 0.3567, 0.0524]], "relaxed_in": "r²SCAN+rVV10", "starting_structure": "a calculated one from the Open Quantum Materials Database"}, "ground_state": {"method": "r²SCAN+rVV10", "program": "dft", "energy_above_hull_meV_per_atom": 27, "magnetic_order": "ferromagnetic", "kind_of_order_is_decided_in_this_method": false}, "notes_on_the_results": {"notes": ["None of the figures below is given as a value, since it is an oxide, a chalcogenide or a halide of Eu with under 0.5 eV of gap in r²SCAN, which is often false, as semilocal functionals put Eu's filled f levels too high, and then spoils the anisotropy.", "Spin–orbit coupling is added to the collinear state by second variation, and then self-consistently. In r²SCAN the spin moments within atomic spheres are Eu 6.93 μB. The net spin moment gives μ₀M = 0.47 T. Without spin–orbit coupling, and on a rough k-mesh, the gap is about 0.4 eV. With the coupling, the narrowest in the self-consistent runs is 0.14 eV.", "The easiest direction comes out as b. Spins along c cost 0.087 meV per magnetic atom more, and along a, the hardest, 0.427. The barrier between the first two is K = 0.079 MJ/m³, to within about 0.011 from the k-points and their smearing.", "Orbital moments within atomic spheres, in second variation, with the spins along b and then along c, and positive where parallel to the atom's spin: Eu −0.037 and −0.037 μB.", "The remaining notes are on the crystal's structure and ground state.", "The crystal lies 27 meV per atom above another structure of this formula, one from OQMD in space group Pnma.", "The magnetic order is undecided, since the lowest states are too close to rank with confidence.", "The gap depends on the order: in r²SCAN+rVV10 and on the same k-points, another state, with opposed spins and no net moment, has a gap that is 0.06 eV wider."]}, "run_times": {"this_property": ["r²SCAN single point with force-theorem magnetic anisotropy (12 atoms, 48 k-points, spin-polarised): 4.1 min on 4 vCPUs (Intel Xeon).", "r²SCAN single point with force-theorem magnetic anisotropy (12 atoms, 48 k-points, 384-point k-mesh for the non-self-consistent bands, spin-polarised): 3.8 min on 16 vCPUs (Intel Xeon).", "pymatgen, Ewald sums of magnetic dipoles: 1 s on 4 vCPUs (Intel Xeon).", "r²SCAN+SOC single point, 3 runs (12 atoms, 384 k-points): 13 to 17 min each on 16 vCPUs (Intel Xeon), summing to 46 min.", "Together these used 14 vCPU-hours."]}}